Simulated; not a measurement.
{"formula": "AgRhO2", "space_group": "R-3m", "property": "point defect", "of": {"defect": "O vacancy"}, "method": {"name": "DD-RSH-CAM supercell at one k-point, with the atoms held where r²SCAN left them after a search in PBEsol, and corrected for its size", "program": "VASP 6.6.1, with our DFT code for the band gap and the permittivities, and pydefect 0.10.1 for the correction", "known_error": "Seven anion vacancies' levels were 0.2 eV from measured ones on average."}, "notes": ["Charges from +2 to 0 were calculated, in a supercell of 72 atoms whose images lie 9.9 Å apart. There, at one mean-value k-point, away from Γ, VASP relaxed five defect structures with PBEsol, and then, with r²SCAN, the best at each charge that the defect held. A relaxation stops, often at its first step in the second functional, once it is predicted to gain under 4 meV more in the first or 8 meV in the second, and that gain is counted. One that runs out of steps may have up to 50 meV left. The size correction (after Kumagai and Oba) uses a static permittivity of 11.8 to 12.4 by axis.", "VASP then ran DD-RSH-CAM on one of the defect's structures and on the perfect cell, with the atoms held. Those are the states that were stable in r²SCAN or might become so, and the hybrid hasn't tested any other charge. The valence-band top is the perfect cell's highest level, moved by r²SCAN's step from its k-point to the true top, and the gap of 2.4 eV is DD-RSH-CAM's by our DFT code. DD-RSH-CAM's share of exact exchange falls from 100% at short range to 10% at long range, which is the inverse of the crystal's electronic permittivity, and is half way between at 0.3 Å. Where a band edge is made of d levels whose shell isn't full, DD-RSH-CAM's gap can be far too wide: by 1 to 3 eV in the monoxides from MnO to NiO (Liu et al., 2020, J. Phys.: Condens. Matter 32, 015502). In our tests it is 0.7 eV too wide in TiO₂, whose shell is empty, and in LiCoO₂, whose cobalt has no moment, it is 6.5 eV where HSE06 gives 4.2.", "The remaining notes are on the crystal's structure and ground state.", "r²SCAN puts Cu's and Ag's filled d levels too high, so such a compound's gap is typically 0.8 to 1.5 eV too narrow, and can close."], "caution": "Some of these results are doubtful; see the notes after them.", "structure": {"cell": {"a": 3.075, "c": 18.684}, "sites": [["Ag", "3a", 0, 0, 0], ["Rh", "3b", 0, 0, 0.5], ["O", "6c", 0, 0, 0.1126]], "relaxed_in": "r²SCAN", "starting_structure": "a calculated one from the Materials Project"}, "values": {"host_band_gap_eV": 2.42, "stable_charges": [0], "further_charges_may_be_stable": true, "transition_levels": []}, "ground_state": {"method": "r²SCAN", "program": "our DFT code", "energy_above_hull_meV_per_atom": 0, "magnetic_order": "none"}, "notes_on_the_results": {"notes": ["The defect is neutral at every Fermi level, with no level found in the gap. No positive state was found to be stable in the gap. No negative state was found to be stable in the gap.", "Counting from the valence-band top, the study from r²SCAN's energies, in HSE06's gap of 2.1 eV, has no level in the gap.", "At a charge of 0, its 3 nearest Rh (at first 2.04 Å away) move about 0.1 Å inwards, and its nearest Ag (at first 2.10 Å away) moves about 0.65 Å inwards.", "At a charge of 0, DD-RSH-CAM leaves a force of 0.9 eV/Å, net of any in the perfect cell, on an atom, so that state might gain up to some tenths of an eV by relaxing.", "No run was made at a negative charge, since the search stops where PBEsol shows no level of the defect's own for more electrons, so such a state isn't ruled out."]}, "run_times": {"this_property": ["Our DFT code, r²SCAN DFPT permittivity and Born charges with their ground state (4 atoms, 400 k-points, further k-points of its own for the field's response): 21 s on 4 vCPUs (AMD EPYC).", "Our DFT code, RPA@r²SCAN dielectric matrix at one q-point with its ground state (4 atoms, 16 k-points, 458 empty bands, 150 eV screening cutoff): 4 s on 4 vCPUs (AMD EPYC).", "Our DFT code, DD-RSH-CAM single point (4 atoms, 432 k-points): 20 s on 16 vCPUs (AMD EPYC).", "Our DFT code, DD-RSH-CAM's screened stand-in single point with band energies (4 atoms, 432 k-points, bands at 4 k-points): 47 s on 16 vCPUs (AMD EPYC).", "Our DFT code, r²SCAN single point (4 atoms, 256 k-points): 4 s on 4 vCPUs (AMD EPYC).", "Our DFT code, HSE06 single point with band energies (4 atoms, 432 k-points, bands at 4 k-points): 52 s on 16 vCPUs (AMD EPYC).", "Our DFT code, r²SCAN single point with band energies (4 atoms, 432 k-points, bands at 4 k-points): 4 s on 4 vCPUs (AMD EPYC).", "Our DFT code, r²SCAN DFPT Γ-point phonons, permittivity and Born charges with their ground state (4 atoms, 400 k-points, further k-points of its own for the field's response): 33 s on 4 vCPUs (Intel Xeon).", "pydefect, finite-size charge corrections, 3 runs: 2 s each on 4 vCPUs, summing to 6 s.", "Its runs, timed or not, include those on the perfect crystal, and the semilocal search for the defect's structures."]}}